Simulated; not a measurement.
{"formula": "NbV2C", "space_group": "Cmcm", "property": "optical response and colour of a metal", "method": {"name": "r²SCAN", "program": "dft", "known_error": "In our tests on 21 metals, its reflectance near 633 nm missed the measured one by 4 percentage points in the median, but by 19 to 28 in copper, TiN and AuAl₂, and in an earlier test by 38 in VN."}, "notes": ["The spectrum is that of independent particles, without local fields or spin–orbit coupling. The free electrons' damping isn't calculated, but taken as 0.1 eV. The transitions between bands are smeared by 0.1 eV, and their lifetimes, which would smooth peaks and dips, are left out.", "A reflectance is a flat surface's at normal incidence, and the colour is that of its mirror reflection in daylight. They and ε are means over polarisations. The film is free-standing and has that mean ε, and the sunlight is AM1.5G. The sphere is far smaller than the wavelength, and a value for a range is a mean over photon energy.", "The lowest plasmon is taken as the first energy at which ε₁ rises through zero with an ε₂ under 2, or under 5 if that zero is sharp. The strongest peak of energy loss can lie far higher. Over 8 eV ε₁ often grazes zero, so the plasmon can be many eV wide, and another zero could have counted. Its energy hasn't been tested against measurement."], "structure": {"cell": {"a": 3.088, "b": 8.873, "c": 6.915}, "sites": [["Nb", "4c", 0, 0.0431, 0.25], ["V", "8f", 0, 0.3434, 0.0568], ["C", "4c", 0, 0.7588, 0.25]], "relaxed_in": "r²SCAN", "starting_structure": "a calculated one from the Alexandria database"}, "values": {"unscreened_plasma_energy_of_free_electrons_eV": 4.02, "least_unscreened_plasma_energy_over_polarisations_eV": 3.89, "polarisation_of_plasmon_and_onset": "none, as they are those of the mean ε", "lowest_plasmon_eV": 23.58, "interband_onset_eV": null, "reflectance_percent": {"450 nm": 53, "550 nm": 53, "633 nm": 54, "650 nm": 54}, "permittivity_at_633_nm": {"ε1": 6.5, "ε2": 25}, "interband_ε2": {"0.5 eV": 46, "0.75 eV": 40, "1 eV": 36, "1.25 eV": 34, "1.5 eV": 31, "2 eV": 24, "3 eV": 22, "5 eV": 14}, "colour_CIELAB": {"L*": 78, "a*": 1, "b*": 0, "C*": 1}, "sunlight_absorbed_by_an_opaque_piece_percent": 43, "daylight_through_a_10_nm_film_percent": 18, "width_of_hyperbolic_range_eV": 0.0, "absorption_of_a_small_sphere_in_water_um2_per_um3": {"400 to 700 nm": 9.9, "700 to 1350 nm": 4.0}, "mean_interband_ε2_from_800_to_2500_nm": 37}, "ground_state": {"method": "r²SCAN", "program": "dft", "energy_above_hull_meV_per_atom": 27, "magnetic_order": "none"}, "notes_on_the_results": {"notes": ["The free electrons' plasma energy is 4.02 eV (4.2 along a, 3.9 along b and 3.9 along c). The mean ε₁ first rises through zero at 0.68 eV, but with an ε₂ of 47 that is too damped to count as a plasmon. The lowest zero that is sharp, or has little loss, is the plasmon at 23.58 eV.", "The mean ε₂ of the transitions between bands is already over 1 at 0.3 eV, the lowest energy that is looked at, so no onset is given. A clear window, in which it stays under 1 just above the plasmon, is looked for only where the plasmon lies under 5 eV.", "At 633 nm, depending on the polarisation, it reflects 53% along a, 56% along b and 51% along c, a contrast of 5 points.", "The absorption of a small sphere of it in water has no strong, clear peak between 0.5 and 5 eV, but rises to 37 μm² per μm³ by 5 eV. The sphere's plasmon needs ε₁ near −3.5 and a small ε₂.", "From 0.56 eV to 0.89 eV, ε₁ is negative for one polarisation and positive for another, and that is the widest of several such stretches. But to count as hyperbolic it has to be larger in size than ε₂ in both, and no such range is 0.05 eV wide. Within that stretch it comes nearest at 0.71 eV, where ε is −8.9 + 52i along a, 7.9 + 47i along b and 4.8 + 37i along c."]}, "run_times": {"this_property": ["r²SCAN single point with independent-particle optics (8 atoms, 600 k-points, 62 empty bands): 6.8 min on 4 vCPUs (AMD EPYC)."]}}